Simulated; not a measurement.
{"formula": "FeIrSe4", "space_group": "P2_1/c", "property": "band gap", "method": {"name": "HSE06, without phonons or spin–orbit coupling", "program": "dft", "known_error": "In our tests HSE06 left no gap in two magnets that are measured to have one of about 1 eV or more."}, "notes": ["The calculation keeps the crystal's symmetry, so it could miss a gap that needs orbitals or charges to order, or atoms to pair.", "The remaining notes are on the crystal's structure and ground state.", "Without a U, r²SCAN can turn an insulating sulfide or selenide with moments into a metal, as r²SCAN did GaV₄S₈ in our tests, though most such metals had no gap in HSE06 either.", "r²SCAN can give a metal moments that are too large, or that the real one lacks, and can choose the wrong order."], "values": {"band_gap_eV": 0.0}, "structure": {"cell": {"a": 6.089, "b": 6.014, "c": 6.042, "beta": 89.16}, "sites": [["Fe", "2a", 0, 0, 0], ["Ir", "2d", 0.5, 0, 0.5], ["Se", "4e", 0.1218, 0.1201, 0.6189], ["Se", "4e", 0.3774, 0.6227, 0.6255]], "relaxed_in": "r²SCAN", "starting_structure": "a calculated one from the Alexandria database"}, "ground_state": {"method": "r²SCAN", "program": "dft", "energy_above_hull_meV_per_atom": 69, "band_gap_eV": 0.0, "band_gap_with_spin_orbit_eV": 0.0, "magnetic_order": "antiferromagnetic"}, "notes_on_the_results": {"notes": ["The valence and conduction bands overlap, by at least 0.21 eV."]}, "run_times": {"this_property": ["HSE06 single point with band energies, 2 runs (12 atoms, 90 k-points, spin-polarised): 2.8 min (bands at 11 k-points) and 3.2 min (bands at 13 k-points) on 16 vCPUs (AMD EPYC).", "PBEsol+U single point, 2 runs (12 atoms, 16 k-points, spin-polarised): 19 to 24 s each on 4 vCPUs (Intel Xeon).", "PBEsol+U search for the lowest filling of the orbitals (12 atoms, 16 k-points, spin-polarised, light settings): 54 s on 4 vCPUs (Intel Xeon).", "Together these used 1.7 vCPU-hours."]}}